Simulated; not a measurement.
{"formula": "YPt6Cu", "space_group": "P4/mmm", "property": "electric field gradients and quadrupole couplings", "method": {"name": "r²SCAN", "program": "dft", "known_error": "These runs use's own PAW data, which differ from the ground state's."}, "notes": ["The gradients are for atoms at rest. Vzz is the tensor's principal value of largest size. A coupling is the size of eQVzz/h, for the isotope's tabulated quadrupole moment Q (Stone, IAEA, INDC(NDS)-0833, 2021). A site's number counts its element's sites in the structure's order.", "Spin–orbit coupling is left out, which can move the gradients at and beside Pt. In our tests it moved some heavy elements' by next to nothing, and Bi's in Bi₂Se₃ by over half."], "caution": "Some of these results are doubtful; see the notes after them.", "values": {"sites": {"Y": {"Vzz_1e21_V_per_m2": -1.49, "asymmetry": 0.0}, "Pt1": {"Vzz_1e21_V_per_m2": -22.7, "asymmetry": 0.0, "Vzz_axis": "along c"}, "Pt2": {"Vzz_1e21_V_per_m2": -1.82, "asymmetry": 0.0, "Vzz_axis": "along c"}, "Pt3": {"Vzz_1e21_V_per_m2": -5.01, "asymmetry": 0.28, "Vzz_axis": "at right angles to c"}, "Cu": {"Vzz_1e21_V_per_m2": 0.49, "asymmetry": 0.0, "isotope": "63Cu", "quadrupole_coupling_size_MHz": 2.62, "highest_NQR_line_MHz": 1.31}}}, "structure": {"cell": {"a": 3.993, "c": 7.952}, "sites": [["Y", "1a", 0, 0, 0], ["Pt", "1c", 0.5, 0.5, 0], ["Pt", "1d", 0.5, 0.5, 0.5], ["Pt", "4i", 0, 0.5, 0.2671], ["Cu", "1b", 0, 0, 0.5]], "relaxed_in": "r²SCAN", "starting_structure": "a calculated one from the Alexandria database"}, "ground_state": {"method": "r²SCAN", "program": "dft", "energy_above_hull_meV_per_atom": 35, "magnetic_order": "none"}, "notes_on_the_results": {"notes": ["At Pt2, a coarser mesh of k-points changes the gradient by 11%.", "By Löwdin's projections in the DFT code, Pt1's d orbitals hold 9.02 electrons, and dxy + dx²−y² − (dxz + dyz)/2 − dz² is +0.05, with z along the axis of Vzz; Pt2's d orbitals hold 8.95 electrons, and dxy + dx²−y² − (dxz + dyz)/2 − dz² is +0.10, with z along the axis of Vzz; Pt3's d orbitals hold 9.00 electrons, and dxy + dx²−y² − (dxz + dyz)/2 − dz² is +0.11, with z along the axis of Vzz. These counts move charge from anions to cations, so they compare only between sites with like neighbours, and to about 0.03 electron. A positive imbalance makes Vzz more positive, but uneven p orbitals, which aren't counted, often outweigh it.", "The gradient at Pt1, Pt2 and Pt3 is what is left of large parts that cancel.", "At Y and Cu, a coarser mesh of k-points may change the gradient by up to a quarter, or by 0.04 × 10²¹ V/m² where it is small.", "We haven't compared a gradient at Pt1, Pt2 and Pt3 with measurement, so the known error doesn't cover it."]}, "run_times": {"this_property": ["r²SCAN single point with electric field gradients (8 atoms, 3,150 k-points): 60 s on 4 vCPUs (Intel Xeon).", "r²SCAN single point with electric field gradients on a coarser k-mesh as a check (8 atoms, 1,440 k-points): 27 s on 4 vCPUs (Intel Xeon).", "r²SCAN single point (8 atoms, 810 k-points): 25 s on 4 vCPUs (AMD EPYC).", "Together these used 7.5 vCPU-minutes."]}}